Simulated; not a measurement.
{"formula": "Sr3Ag2Fe2O5Se2", "space_group": "I4/mmm", "property": "relaxed structure and formation energy", "method": {"name": "r²SCAN", "program": "dft", "known_error": "On oxides and halides in our tests, it missed measured formation enthalpies by 0.07 eV per atom and volumes by 1% on average. Its competing phases and elements may have used one too. Put on one zero, their energies agreed within 0.13 meV per atom in nine of ten, but about one magnetic run in fifty ended in another state."}, "notes": ["A learned potential took the relaxation's first steps, and DFT finished it. No distortion of lower symmetry was looked for, except any that an order of spins or orbitals brings, so the crystal may be unstable against one.", "The hull is built from a list of measured and predicted phases of these elements, in the same method. Most of those were relaxed by a learned potential and then loosely by DFT, which in a few left the potential's cell as it was.", "In our tests the cohesive energies of 22 transition metals missed by 0.4 eV per atom on average, and a compound carries its elements' errors in proportion.", "A label such as Sr1 counts that element's sites, in the structure's order.", "Our list of phases has no other structure of this formula, so none was compared.", "Its gap is called direct or indirect in the zone of the magnetic cell, which is twice as large as the crystal's primitive cell and folds its bands.", "r²SCAN can choose the wrong magnetic order, or give one to a crystal that really has none."], "caution": "Some of these results are doubtful; see the notes after them.", "values": {"formation_energy_eV_per_atom": -1.914, "energy_above_hull_meV_per_atom": 0, "cohesive_energy_eV_per_atom": 4.75, "band_gap_eV": 1.35, "gap_is_direct": false, "least_direct_gap_eV": 1.36, "density_g_per_cm3": 6.1, "volume_Å3_per_atom": 16.11, "magnetic_order": "antiferromagnetic", "kind_of_order_is_decided_in_this_method": true, "net_moment_μB_per_formula_unit": 0.0, "dimensions_of_bonding": 3, "is_polar": false, "nearest_neighbours_Å": {"Fe–O": 1.86, "Sr–O": 2.54, "Ag–Se": 2.77}, "neighbours": {"Ag": "4 Se at 2.77 Å and 4 Ag at 2.82 Å [AgSe₄ tetrahedron, angles 92 to 119°]", "Sr1": "12 O (4 at 2.82 and 8 at 2.90 Å) [SrO₁₂ cuboctahedron]", "Sr2": "4 O at 2.54 Å and 4 Se at 3.19 Å [SrO₄Se₄ square antiprism]", "Fe": "5 O (1 at 1.86 and 4 at 2.01 Å) and 1 Se at 3.31 Å", "O1": "2 Fe at 1.86 Å (180° apart) and 4 Sr at 2.82 Å", "O2": "2 Fe at 2.01 Å (166° apart) and 4 Sr (2 at 2.54 and 2 at 2.90 Å)", "Se": "4 Ag at 2.77 Å, 4 Sr at 3.19 Å and 1 Fe at 3.31 Å"}, "shortest_distances_of_other_pairs_Å": {"Sr–Fe": 3.35, "Sr–Sr": 3.68, "Fe–Fe": 3.72, "Ag–Sr": 3.96}, "lowest_mixture_of_other_formulas": [{"formula": "Sr2Fe2O5", "space_group": "Ima2", "share_of_atoms": 0.643, "formation_energy_eV_per_atom": -2.388}, {"formula": "Ag2Se", "space_group": "P2_12_12_1", "share_of_atoms": 0.214, "formation_energy_eV_per_atom": -0.132, "structure_is_from": "the Materials Project"}, {"formula": "SrSe", "space_group": "Fm-3m", "share_of_atoms": 0.143, "formation_energy_eV_per_atom": -2.376, "structure_is_from": "the Materials Project"}], "energy_above_that_mixture_meV_per_atom": -11}, "structure": {"cell": {"a": 3.986, "c": 28.394}, "sites": [["Ag", "4d", 0, 0.5, 0.25], ["Sr", "2a", 0, 0, 0], ["Sr", "4e", 0, 0, 0.1296], ["Fe", "4e", 0, 0, 0.4345], ["O", "2b", 0, 0, 0.5], ["O", "8g", 0, 0.5, 0.074], ["Se", "4e", 0, 0, 0.3178]], "relaxed_in": "r²SCAN", "before_relaxation": {"source": "a calculated one from the Open Quantum Materials Database", "space_group": "I4/mmm", "cell": {"a": 4.025, "c": 27.965}, "sites": [["Ag", "4d", 0, 0.5, 0.25], ["Sr", "2a", 0, 0, 0], ["Sr", "4e", 0, 0, 0.1316], ["Fe", "4e", 0, 0, 0.4321], ["O", "2b", 0, 0, 0.5], ["O", "8g", 0, 0.5, 0.0762], ["Se", "4e", 0, 0, 0.3178]]}}, "notes_on_the_results": {"notes": ["Through its 4 Se, Ag shares edges with 4 Ag and 4 Sr, and corners with 4 Ag (Ag–Se–Ag 92°), 8 Sr and 4 Fe. Through its 12 O, Sr1 shares faces with 6 Sr and 8 Fe, and corners with 12 Sr. Through its 4 O and 4 Se, Sr2 shares faces with 5 Sr and 4 Fe, edges with 4 Ag, and corners with 8 Ag and 8 Sr. Through its 5 O and 1 Se, Fe shares faces with 8 Sr, and corners with 4 Ag and 5 Fe (Fe–O–Fe 166 to 180°).", "The formation energy is relative to fcc Ag, fcc Sr (ferromagnetic in r²SCAN, unlike the real metal; the moments lower that metal by about 8 meV per Sr atom), ferromagnetic bcc Fe, O₂ molecules and trigonal Se.", "Without a U, the gap in r²SCAN of a compound with moments on an open d shell can be several times too narrow."]}, "run_times": {"relaxation_and_ground_state": ["The learned potential PET-OMat, first guess at the structure, which DFT may not use (14 atoms): 8 s on 4 vCPUs (AMD EPYC).", "r²SCAN single point, 2 runs (14 atoms, spin-polarised): 25 s (49 k-points) and 46 s (200 k-points, light settings) on 4 vCPUs (AMD EPYC).", "r²SCAN single point, 2 runs (spin-polarised): 33 s (14 atoms, 400 k-points) and 35 s (28 atoms, 100 k-points, light settings) on 16 vCPUs (AMD EPYC).", "r²SCAN relaxation, 2 runs (14 atoms, spin-polarised): 78 s (243 k-points, 6 steps) and 1.7 min (400 k-points, 5 steps) on 16 vCPUs (AMD EPYC).", "r²SCAN single point, 2 runs (14 atoms, 200 k-points, light settings): 14 s and 34 s (spin-polarised) on 4 vCPUs (AMD EPYC).", "r²SCAN single point, 6 runs (28 atoms, spin-polarised): from 17 s (100 k-points, light settings) to 27 s (80 k-points) on 16 vCPUs (AMD EPYC), summing to 2.4 min.", "r²SCAN relaxation (28 atoms, 20 k-points, spin-polarised, 7 steps): 24 s on 16 vCPUs (AMD EPYC).", "r²SCAN single point with band energies, 4 runs (28 atoms, 80 k-points, spin-polarised): from 34 s (bands at 7 k-points) to 53 s (bands at 44 k-points) on 16 vCPUs (AMD EPYC), summing to 2.9 min.", "Together these used 2.8 vCPU-hours."]}}